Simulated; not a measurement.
{"formula": "Cs3SbO3", "space_group": "P2_13", "property": "band gap", "method": {"name": "HSE06, without phonons or spin–orbit coupling, but for the values that name the coupling", "program": "dft"}, "notes": ["HSE06's band edges were sought on its k-mesh, at points where the ground state's bands lie at or near their edges, and where its own levels pointed to a narrower gap. So a place that symmetry doesn't fix is usually taken from those bands, and is only rough.", "The change that spin–orbit coupling makes to the gap is from HSE06 made self-consistent with it.", "Coordinates of k are in the reciprocal axes of the conventional cell."], "caution": "The crystal's structure or ground state is in some doubt; see the notes after the results.", "values": {"band_gap_eV": 4.25, "gap_type": "indirect", "valence_top_at": "R", "conduction_bottom_at": "M", "least_direct_gap_eV": 4.29, "least_direct_gap_at": "near k = (0.5, 0.5, 0.43)", "band_gap_with_spin_orbit_eV": 4.24, "gap_type_with_spin_orbit": "indirect, but nearly direct", "least_direct_gap_with_spin_orbit_eV": 4.26}, "structure": {"cell": {"a": 9.078}, "sites": [["Cs", "4a", 0.02, 0.02, 0.02], ["Cs", "4a", 0.2736, 0.2736, 0.2736], ["Cs", "4a", 0.7779, 0.7779, 0.7779], ["Sb", "4a", 0.5046, 0.5046, 0.5046], ["O", "12b", 0.0057, 0.2062, 0.4595]], "relaxed_in": "r²SCAN+rVV10", "starting_structure": "a measured one from the Crystallography Open Database"}, "ground_state": {"method": "r²SCAN+rVV10", "program": "dft", "energy_above_hull_meV_per_atom": 0, "band_gap_eV": 3.55, "band_gap_with_spin_orbit_eV": 3.54, "magnetic_order": "none"}, "notes_on_the_results": {"notes": ["The remaining notes are on the crystal's structure and ground state.", "Learned potentials relaxed some other structures of this formula and put them higher, and DFT didn't calculate them, so one may still be lower."], "on_the_method": {"known_error": "In our tests on crystals other than halides to which it gave 4 to 6 eV, HSE06 missed 14 measured band gaps by 0.4 eV on average, nearly always too narrow, and 28 edges of absorption by as much, either way."}}, "run_times": {"this_property": ["HSE06 single point with band energies (28 atoms, 2×2×2 k-mesh, bands at 1 k-point): 38 s on 16 vCPUs (AMD EPYC).", "HSE06+SOC single point with band energies (28 atoms, 2×2×2 k-mesh, bands at 1 k-point): 10 min on 8 vCPUs (AMD EPYC).", "Together these used 94 vCPU-minutes."]}}